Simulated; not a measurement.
{"formula": "Cd2ZnTe2Se", "space_group": "Cmc2_1", "property": "point defect", "of": {"defect": "Al on Zn's site"}, "method": {"name": "HSE06 supercell at one k-point, with the atoms held where r²SCAN+rVV10 left them after a search in PBEsol, and corrected for its size", "program": "VASP 6.6.1, with our DFT code for the band gap and the permittivities, and pydefect 0.10.1 for the correction", "known_error": "Twenty donors' levels were 0.13 eV from measured ones on average, but the eight deeper than 0.1 eV were 0.3 off and the worst 1.2."}, "notes": ["Charges from +1 to −1 were calculated, in a supercell of 48 atoms whose images lie 10.4 Å apart. There, at one mean-value k-point, away from Γ, VASP relaxed eleven defect structures with PBEsol, and then, with r²SCAN+rVV10, the best at each charge that the defect held. A relaxation stops, often at its first step in the second functional, once it is predicted to gain under 4 meV more in the first or 8 meV in the second, and that gain is counted. One that runs out of steps may have up to 50 meV left. The size correction (after Kumagai and Oba) uses a static permittivity of 10.0 to 10.5 by axis.", "Only the nearest neighbours are listed, so longer bonds may be left out.", "A shallow level's depth isn't the hybrid's own, since the model takes its mass and permittivity from the study in r²SCAN.", "The remaining notes are on the crystal's structure and ground state.", "The gap in r²SCAN+rVV10 is typically 20 to 30% too narrow, by our tests.", "With spin–orbit coupling a gap in r²SCAN+rVV10 is usually too narrow, so it needn't be nearer the real one than the gap without."], "caution": "Some of these results are doubtful; see the notes after them.", "structure": {"cell": {"a": 13.283, "b": 7.594, "c": 7.158}, "sites": [["Cd", "8b", 0.1564, 0.1779, 0], ["Zn", "4a", 0, 0.3558, 0.4768], ["Te", "8b", 0.1562, 0.1794, 0.6063], ["Se", "4a", 0, 0.3562, 0.1321]], "relaxed_in": "r²SCAN+rVV10", "starting_structure": "a calculated one from the Alexandria database"}, "values": {"host_band_gap_eV": 1.75, "stable_charges": [1, 0], "transition_levels": [{"charges": "+1/0", "above_valence_band_eV": 1.73, "below_conduction_band_eV": 0.01, "kind": "shallow donor"}]}, "ground_state": {"method": "r²SCAN+rVV10", "program": "our DFT code", "energy_above_hull_meV_per_atom": 30, "magnetic_order": "none"}, "notes_on_the_results": {"notes": ["VASP then ran HSE06 on two of the defect's structures and on the perfect cell, with the atoms held. Those are the states that were stable in r²SCAN or might become so, and the hybrid hasn't tested any other charge. The valence-band top is the perfect cell's highest level, moved by r²SCAN's step from its k-point to the true top, and the gap of 1.7 eV is HSE06's by our DFT code. These values leave out spin–orbit coupling, which narrows the ground state's gap by 0.20 eV.", "As the Fermi level rises through the gap, the defect's charge goes from +1 to 0. (+1/0) is shallow: no deeper state of its electron was found, and a hydrogen-like model with a calculated band mass of 0.12 free-electron masses binds it by roughly 0.015 eV. No negative state was found to be stable in the gap.", "Counting from the valence-band top, the study from r²SCAN+rVV10's energies, in the same gap, has (+1/0) shallow, about 0.015 eV from the conduction-band bottom by a hydrogen-like model.", "At a charge of +1, it has 2 Se at 2.43 Å and 2 Te at 2.64 Å, where Zn had 2 Se at 2.46 Å and 2 Te at 2.64 Å.", "In HSE06 some of the charge is in a band at a charge of 0, so that state is left out.", "At a charge of −1 the extra electrons spread widely from each of the search's usual starting structures that settled in PBEsol, whose conduction band lies too low. So four distorted starting structures were relaxed again at a k-point where that band lies 0.57 eV higher. The lowest structure that kept those electrons localised was relaxed in r²SCAN+rVV10 at the usual k-point, and kept them there too.", "These further numbers aren't settled. A state at a charge of 0 isn't counted, since some of the charge is in a band. If it is counted, then by HSE06's own states, at +1 and 0, (+1/0) lies 0.70 eV inside the conduction band. The energy of so spread an electron depends on the cell. At its one k-point, the perfect crystal's lowest empty level lies 1.05 eV above the conduction-band bottom, and the electron gains up to 0.09 eV by exchange with itself."]}, "run_times": {"this_property": ["Our DFT code, r²SCAN single point, 2 runs (12 atoms): 11 s (36 k-points) and 20 s (120 k-points) on 4 vCPUs (AMD EPYC 9R45).", "Our DFT code, r²SCAN single point with band energies, 3 runs (12 atoms): from 31 s (64 k-points, bands at 4 k-points) to 43 s (36 k-points, bands at 51 k-points) on 4 vCPUs (Intel Xeon), summing to 1.9 min.", "Our DFT code, HSE06 single point (12 atoms, 48 k-points): 3.2 min on 16 vCPUs (AMD EPYC).", "Our DFT code, r²SCAN DFPT Γ-point phonons, permittivity and Born charges with their ground state (12 atoms, 72 k-points, 6×6×6 k-mesh for the density and further k-points of its own for the field's response): 3.8 min on 16 vCPUs (Intel Xeon).", "pydefect, finite-size charge corrections, 12 runs: 2 to 4 s each on 4 vCPUs, summing to 30 s.", "Its runs, timed or not, include those on the perfect crystal, and the semilocal search for the defect's structures."]}}